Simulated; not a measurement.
{"formula": "Ga2Te2IBr", "space_group": "Cm", "property": "relaxed structure and formation energy", "method": {"name": "r²SCAN+rVV10", "program": "dft", "known_error": "On crystals of molecules or chains in our tests, it missed measured formation enthalpies by 0.07 eV per atom and volumes by 3% on average. Its competing phases and elements may have used any of our builds. Put on one zero, their energies agreed within 0.13 meV per atom in nine of ten, but about one magnetic run in fifty ended in another state."}, "notes": ["A learned potential took the relaxation's first steps, and DFT finished it. No distortion of lower symmetry was looked for, except any that an order of spins or orbitals brings, so the crystal may be unstable against one.", "The values with spin–orbit coupling rest on a further run, with no atom moved. All the others leave it out.", "The hull is built from a list of measured and predicted phases of these elements, in the same method. Most of those were relaxed by a learned potential and then loosely by DFT, which in a few left the potential's cell as it was.", "A label such as Ga1 counts that element's sites, in the structure's order.", "Our list of phases has no other structure of this formula, so none was compared.", "The gap in r²SCAN+rVV10 is typically 20 to 30% too narrow, by our tests.", "With spin–orbit coupling a gap in r²SCAN+rVV10 is usually too narrow, so it needn't be nearer the real one than the gap without."], "caution": "Some of these results are doubtful; see the notes after them.", "structure": {"cell": {"a": 15.564, "b": 4.091, "c": 6.696, "beta": 95.21}, "sites": [["Ga", "2a", 0, 0, 0], ["Ga", "2a", 0.3353, 0, 0.0834], ["Te", "2a", 0.499, 0, 0.2522], ["Te", "2a", 0.8365, 0, 0.8306], ["I", "2a", 0.2252, 0, 0.3345], ["Br", "2a", 0.1019, 0, 0.7696]], "relaxed_in": "r²SCAN+rVV10", "before_relaxation": {"source": "a calculated one from the Open Quantum Materials Database", "space_group": "Cm", "cell": {"a": 16.102, "b": 4.168, "c": 7.583, "beta": 98.44}, "sites": [["Ga", "2a", 0, 0, 0], ["Ga", "2a", 0.3493, 0, 0.1243], ["Te", "2a", 0.5178, 0, 0.2271], ["Te", "2a", 0.8318, 0, 0.8959], ["I", "2a", 0.258, 0, 0.3692], ["Br", "2a", 0.0839, 0, 0.7744]]}}, "values": {"formation_energy_eV_per_atom": -0.534, "energy_above_hull_meV_per_atom": 46, "cohesive_energy_eV_per_atom": 2.87, "band_gap_eV": 1.19, "gap_is_direct": false, "least_direct_gap_eV": 1.38, "density_g_per_cm3": 4.7, "volume_Å3_per_atom": 35.39, "magnetic_order": "none", "formation_energy_with_spin_orbit_eV_per_atom": -0.527, "band_gap_with_spin_orbit_eV": 0.92, "least_direct_gap_with_spin_orbit_eV": 1.24, "dimensions_of_bonding": 1, "is_polar": true, "nearest_neighbours_Å": {"Ga–Br": 2.31, "Ga–I": 2.51, "Ga–Te": 2.65}, "neighbours": {"Ga1": "1 Br at 2.31 Å and 3 Te (2 at 2.65 and 1 at 2.69 Å) [GaBrTe₃ tetrahedron, angles 101 to 118°]", "Ga2": "1 I at 2.51 Å and 3 Te (2 at 2.66 and 1 at 2.69 Å) [GaITe₃ tetrahedron, angles 101 to 118°]", "Te1": "3 Ga (2 at 2.65 and 1 at 2.69 Å)", "Te2": "3 Ga (2 at 2.66 and 1 at 2.69 Å)", "I": "1 Ga at 2.51 Å", "Br": "1 Ga at 2.31 Å"}, "shortest_distances_of_other_pairs_Å": {"Ga–Ga": 3.37}, "lowest_mixture_of_other_formulas": [{"formula": "GaTeBr", "space_group": "Pnnm", "share_of_atoms": 0.5, "formation_energy_eV_per_atom": -0.671, "structure_is_by_analogy": true}, {"formula": "GaTeI", "space_group": "P2_1/c", "share_of_atoms": 0.5, "formation_energy_eV_per_atom": -0.49, "structure_is_by_analogy": true}], "energy_above_that_mixture_meV_per_atom": 46}, "notes_on_the_results": {"notes": ["The crystal's relaxation moved far from the starting structure.", "Through its 3 Te and 1 Br, Ga1 shares edges with 2 Ga, and corners with 2 Ga (Ga–Te–Ga 101°). Through its 3 Te and 1 I, Ga2 shares edges with 2 Ga, and corners with 2 Ga (Ga–Te–Ga 101°).", "The strongest bonds, judged by their lengths, form chains, and the shortest contact between those is I–Br at 3.63 Å.", "The formation energy is relative to α-Ga, trigonal Te, solid I₂ and solid Br₂.", "No moments survive from a start with parallel spins.", "The band gap is indirect, from Γ to a point near k = (0.29, 0, −0.44). The least direct gap lies at a point near k = (0.36, 0, −0.37). Here k is in the reciprocal axes of the conventional cell."]}, "run_times": {"relaxation_and_ground_state": ["The learned potential PET-MAD, first guess at the structure, which DFT may not use (6 atoms): 16 s on 4 vCPUs (AMD EPYC).", "r²SCAN+rVV10 single point, 2 runs (6 atoms): 8 s (30 k-points) and 10 s (48 k-points, spin-polarised) on 4 vCPUs.", "r²SCAN+rVV10 relaxation, 2 runs (6 atoms, 48 k-points): 15 s (2 steps) and 49 s (11 steps) on 4 vCPUs (Intel Xeon).", "r²SCAN+rVV10 relaxation (6 atoms, 200 k-points, 8 steps): 31 s on 16 vCPUs (Intel Xeon).", "r²SCAN+rVV10 single point with band energies, 3 runs (6 atoms, 48 k-points): from 19 s (bands at 33 k-points) to 27 s (bands at 98 k-points) on 4 vCPUs (Intel Xeon), summing to 69 s.", "r²SCAN+rVV10+SOC single point with band energies, 2 runs (6 atoms, 30 k-points): 13 s (bands at 13 k-points) and 13 s (with a search for the band edges over many further k-points) on 16 vCPUs (Intel Xeon).", "Together these used 26 vCPU-minutes."]}}